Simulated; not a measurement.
{"material": "amorphous In₁₅S₈₅", "family": "infrared chalcogenide glasses", "design": {"base": "S", "second": "In", "second_percent": 15, "third": null, "third_percent": 0, "fourth": null, "fourth_percent": 0}, "nominal_atomic_percent": {"In": 15.0, "S": 85.0}, "method": "One cell of this glass, which learned potentials quenched from the melt and DFT then relaxed. One cell's values scatter about the glass's. The melts were cooled under a load, which was chosen to bring six trial glasses near their measured densities. So fast a quench leaves more disorder than a real glass has, and the composition may really crystallise or unmix. VASP then calculated the cells in r²SCAN+rVV10 at one k-point, without spin. A cell counts as relaxed if no force is over 0.15 eV/Å. A learned potential proposes how the ions follow a strain or a field, and directions in which it slides are pinned. That can leave one cell's modulus a fifth too high. The moduli are Voigt's averages, an upper bound. Neighbours are counted within 0.4 Å of the sum of their covalent radii but not across four-membered rings, and their means are over the atoms. The mean bond length averages each kind of bond's median. The formation energy is from the elements' crystals and molecules, whose runs had their own cutoff and k-meshes, with no correction. The electrons' responses are plain r²SCAN's. The spectrum is of independent electrons on a finer mesh, with the empty bands raised by HSE06's shift. Tauc's line is fitted where α is 100,000 to 400,000 per cm. The index is at 1550 nm, from that spectrum alone. The index leaves out the defects' absorption, below the Tauc gap or under 0.25 eV in r²SCAN. A nearly gapless cell's index can be a fifth from the others'.", "check_against_measurements": {"summary": "Against measurements on chalcogenide films and glasses, this method's mean error, and its root-mean-square error in a change, were: density 3% low and 4% (32 cases, and 1 with no value); Young's modulus 14% low and 20% (32 cases); index 7% high and 11% (18 cases); dielectric constant κ 4% high and 24% (8 cases, and 2 with no value); Tauc gap 22% low and 29% (27 cases). Over amorphous materials of all sorts, they were 1% high and 2% for 50 bond lengths, and 1% high and 13% for 53 coordination numbers. Between like materials the Tauc gap did no better than predicting no change. There were too few cases to judge dielectric constant κ. No formation energy or thermal conductivity was compared.", "properties": {"density": {"bar": "met", "least_change_taken_as_resolved": "10%"}, "Young's modulus": {"bar": "missed, with an error in a change of 20%, against a bar of 13% and 44% for predicting no change", "least_change_taken_as_resolved": "22%"}, "refractive index": {"bar": "missed, with an error in a change of 11%, against a bar of 3.5% and 22% for predicting no change", "least_change_taken_as_resolved": "13%"}, "mean bond length": {"bar": "missed, with an error in a change of 2.7% among films, against a bar of 2% and 22% for predicting no change", "least_change_taken_as_resolved": "4%"}, "mean coordination number": {"bar": "missed, with an error in a change of 13% (15% among films), against a bar of 10% and 69% for predicting no change", "least_change_taken_as_resolved": "17%"}}, "failed": {"Tauc gap, between like materials": "an error in a change of 29%, against a bar of 9% and 24% for predicting no change"}}, "atoms_in_the_cell": {"In": 14, "S": 83}, "density_g_per_cm3": 2.787, "mean_coordination": 2.619, "mean_bond_length_angstrom": 2.333, "formation_energy_ev_per_atom": -0.128, "failures": ["It gave no elastic constants. The learned potential, which proposes the ions' moves, kept sliding into other minima."], "structure_from_the_learned_potential": {"cubic_cell_side_angstrom": 13.589, "positions_angstrom": {"In": [[10.92, 0.875, 3.999], [10.278, 0.054, 0.364], [9.791, 3.365, 1.606], [6.531, 0.38, 12.365], [6.56, 10.103, 12.109], [10.493, 11.055, 2.793], [12.081, 11.094, 6.524], [9.287, 5.061, 4.791], [9.434, 2.372, 11.371], [7.005, 11.495, 1.819], [10.005, 13.369, 9.539], [9.458, 7.794, 1.211], [4.064, 11.765, 13.574], [10.354, 10.309, 12.38]], "S": [[1.663, 11.556, 13.327], [3.12, 3.826, 8.599], [4.053, 11.871, 3.734], [4.385, 11.957, 7.866], [4.275, 6.391, 13.084], [12.317, 6.791, 3.034], [1.666, 8.014, 9.418], [4.944, 4.52, 8.011], [1.221, 13.488, 0.269], [0.858, 2.163, 10.515], [0.872, 3.446, 13.505], [5.445, 13.501, 1.095], [5.059, 12.172, 11.315], [7.793, 0.72, 10.145], [4.405, 2.19, 3.984], [7.696, 2.963, 7.268], [12.185, 12.07, 4.251], [1.58, 6.335, 1.33], [7.182, 5.87, 5.842], [11.125, 6.225, 5.962], [0.653, 9.554, 8.813], [2.727, 10.892, 5.137], [3.692, 7.22, 5.294], [0.025, 9.162, 6.855], [4.248, 0.004, 6.758], [5.856, 11.108, 4.159], [8.428, 1.791, 0.121], [1.688, 3.642, 11.581], [11.275, 0.544, 11.537], [7.462, 7.914, 5.681], [10.495, 3.039, 9.137], [1.581, 0.81, 3.466], [8.63, 8.504, 12.541], [11.348, 7.74, 4.629], [6.183, 0.52, 6.07], [12.528, 9.042, 11.928], [9.026, 13.09, 2.773], [10.101, 10.795, 9.836], [9.135, 4.2, 8.151], [11.705, 1.729, 1.704], [5.023, 9.08, 10.38], [5.029, 4.841, 2.497], [4.066, 7.924, 3.451], [8.096, 10.341, 9.606], [9.742, 13.483, 6.984], [8.587, 9.534, 2.782], [3.986, 6.046, 11.076], [8.119, 8.396, 8.926], [5.397, 9.782, 0.728], [11.954, 8.095, 1.528], [9.08, 2.733, 4.042], [3.894, 10.232, 6.572], [9.532, 5.67, 12.314], [11.645, 11.485, 0.591], [0.119, 5.303, 0.29], [5.645, 6.721, 2.692], [1.856, 6.164, 4.892], [6.129, 2.835, 8.539], [13.149, 3.426, 4.398], [13.54, 6.614, 10.1], [7.656, 5.137, 12.917], [10.814, 4.122, 12.81], [2.388, 0.67, 10.686], [1.943, 3.588, 6.949], [8.646, 11.856, 6.467], [7.035, 3.929, 11.252], [8.914, 5.638, 2.303], [1.207, 2.76, 3.145], [0.506, 13.172, 2.191], [9.813, 10.145, 6.507], [1.097, 12.855, 8.114], [5.986, 0.872, 4.074], [5.506, 7.105, 10.208], [1.232, 5.549, 6.677], [2.645, 7.519, 0.05], [5.05, 4.031, 4.491], [12.643, 13.072, 7.908], [1.4, 12.586, 10.149], [12.11, 7.943, 10.229], [12.626, 1.912, 5.573], [8.253, 11.914, 13.053], [5.535, 2.806, 11.99], [6.691, 8.591, 7.407]]}}, "structure_relaxed_by_dft": {"cubic_cell_side_angstrom": 13.65, "positions_angstrom": {"In": [[11.034, 0.813, 3.913], [10.295, 0.02, 0.269], [9.888, 3.309, 1.483], [6.542, 0.361, 12.328], [6.511, 10.143, 12.109], [10.573, 10.968, 2.682], [12.22, 11.178, 6.464], [9.515, 4.883, 4.8], [9.365, 2.345, 11.36], [7.143, 11.614, 1.622], [10.134, 13.507, 9.466], [9.461, 7.836, 1.21], [4.041, 11.877, 13.624], [10.346, 10.279, 12.358]], "S": [[1.608, 11.583, 0.004], [3.251, 4.045, 8.687], [3.923, 11.767, 3.75], [4.451, 11.825, 7.999], [4.233, 6.42, 13.222], [12.57, 7.404, 3.311], [1.413, 8.123, 9.661], [5.126, 4.531, 8.085], [1.042, 13.513, 0.352], [0.83, 2.265, 10.566], [0.866, 3.59, 13.561], [5.502, 13.578, 1.092], [4.985, 12.263, 11.337], [7.821, 0.604, 10.081], [4.215, 2.571, 4.889], [7.711, 2.738, 7.09], [12.274, 12.03, 4.138], [1.48, 6.469, 1.339], [7.496, 5.89, 5.923], [11.271, 6.211, 5.994], [0.539, 9.69, 8.855], [2.562, 10.907, 5.366], [4.04, 7.207, 5.377], [0.171, 9.293, 6.84], [4.301, 13.419, 6.885], [5.68, 11.215, 4.271], [8.415, 1.74, 0.086], [1.643, 3.755, 11.612], [11.314, 0.587, 11.558], [7.762, 7.903, 5.709], [10.538, 2.744, 9.05], [1.932, 1.424, 3.203], [8.565, 8.507, 12.581], [11.132, 7.801, 4.774], [6.099, 13.617, 5.755], [12.311, 8.575, 12.209], [9.078, 13.055, 2.705], [10.2, 10.855, 9.842], [9.267, 3.869, 7.886], [11.798, 1.645, 1.614], [4.939, 9.16, 10.397], [4.849, 4.893, 2.668], [4.46, 8.017, 3.595], [8.183, 10.41, 9.652], [9.848, 13.438, 6.851], [8.486, 9.6, 2.76], [3.909, 6.128, 11.207], [8.102, 8.464, 9.026], [5.416, 9.889, 0.752], [11.912, 8.57, 1.792], [9.119, 2.615, 3.941], [3.818, 10.147, 6.624], [9.543, 5.674, 12.388], [11.662, 11.523, 0.434], [0.061, 5.435, 0.243], [5.814, 6.635, 2.701], [2.136, 6.327, 4.924], [6.172, 2.702, 8.406], [13.25, 3.511, 4.624], [13.556, 6.574, 10.005], [7.688, 5.086, 12.969], [10.831, 4.098, 12.731], [2.356, 0.768, 10.734], [1.968, 3.859, 7.084], [8.767, 11.767, 6.492], [7.074, 3.957, 11.236], [9.215, 5.624, 2.318], [0.956, 3.17, 2.985], [0.823, 13.53, 2.417], [9.966, 10.116, 6.643], [1.149, 12.889, 8.177], [5.355, 0.93, 4.146], [5.382, 7.169, 10.263], [1.381, 5.829, 6.696], [2.666, 7.631, 0.154], [5.308, 4.194, 4.669], [12.774, 13.143, 7.894], [1.381, 12.738, 10.242], [11.888, 7.545, 10.503], [12.759, 1.795, 5.511], [8.258, 11.96, 12.939], [5.579, 2.784, 11.893], [6.837, 8.612, 7.369]]}}, "run_times": ["melt and quench on a learned NEP in LAMMPS, and an anneal on PET-MAD-S 1.6, 6 runs (97 to 104 atoms): 1,243 to 1,762 s each on 4 vCPUs (AMD EPYC).", "r²SCAN+rVV10 relaxation in VASP, 6 runs (97 to 104 atoms): 1,278 to 2,897 s each on 16 vCPUs (AMD EPYC, Intel Xeon).", "r²SCAN response to a field in VASP, with no result, 3 runs: 73 to 106 s each on 16 vCPUs (Intel Xeon).", "r²SCAN+rVV10 elastic constants in VASP, 2 runs (97 to 104 atoms): 1,179 to 1,507 s each on 16 vCPUs (AMD EPYC).", "HSE06 levels in VASP, 4 runs (97 to 104 atoms): 203 to 1,556 s each on 16 vCPUs (AMD EPYC, Intel Xeon).", "r²SCAN optical spectrum in VASP, 4 runs (97 to 104 atoms): 655 to 1,051 s each on 16 vCPUs (AMD EPYC, Intel Xeon).", "r²SCAN+rVV10 elastic constants in VASP, with no result, 4 runs: 250 to 342 s each on 16 vCPUs (AMD EPYC, Intel Xeon).", "r²SCAN response to a field in VASP (97 atoms): 2,270 s on 16 vCPUs (AMD EPYC).", "r²SCAN+rVV10 force constants in VASP (97 atoms): 1,160 s on 16 vCPUs (Intel Xeon)."]}